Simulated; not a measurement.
{"formula": "Cu2GeSe3", "space_group": "Cc", "property": "point defect", "of": {"defect": "Cu vacancy", "site": ["Cu", "4a", 0.0117, 0.2521, 0.5025]}, "method": {"name": "r²SCAN supercell at one k-point, searched from several starting structures in PBEsol, corrected for its size, and set against HSE06's band edges", "program": "VASP 6.6.1, with our DFT code for the band edges and the permittivity, and pydefect 0.10.1 for the correction", "known_error": "This sort of defect wasn't checked systematically, but donors' levels deeper than 0.1 eV were 0.4 eV from measured ones on average, and anion vacancies' 0.6 eV; formation energies were 0.5 eV off for Schottky and Frenkel pairs, nearly all in halides, and a like calculation of neutral oxygen vacancies was 0.8 eV off; those tests had no host whose gap r²SCAN closes."}, "notes": ["Aligned by the mean electrostatic potential, HSE06's valence-band top lies 0.48 eV below r²SCAN's, and its conduction-band bottom 0.09 eV below r²SCAN's, whose gap is 0.07 eV with the supercell's settings. Unless it is said below, a deep level stays put while those edges move, so its depth changes by that edge's shift.", "The remaining notes are on the crystal's structure and ground state.", "r²SCAN puts Cu's and Ag's filled d levels too high, so such a compound's gap is typically 0.6 to 1.1 eV too narrow, and can close."], "caution": "Some of these results are doubtful; see the notes after them.", "structure": {"cell": {"a": 6.784, "b": 11.822, "c": 6.826, "beta": 109.16}, "sites": [["Cu", "4a", 0, 0.0842, 0], ["Cu", "4a", 0.0117, 0.2521, 0.5025], ["Ge", "4a", 0.0228, 0.4129, 0.0196], ["Se", "4a", 0.3798, 0.0847, 0.1314], ["Se", "4a", 0.3851, 0.2498, 0.6321], ["Se", "4a", 0.3931, 0.4151, 0.1281]], "relaxed_in": "r²SCAN", "starting_structure": "a measured one from the Crystallography Open Database"}, "values": {"host_band_gap_eV": 0.46, "stable_charges": [0, -1], "further_charges_may_be_stable": true, "transition_levels": [{"charges": "0/-1", "above_valence_band_eV": null, "below_conduction_band_eV": null}], "formation_energy_with_fermi_level_at_valence_band_top_eV": {"0": null, "-1": 0.53}, "formation_energy_with_fermi_level_in_mid_gap_eV": 0.3, "growth_for_these_energies": {"favours_the_defect": "most", "chemical_potentials_from_elements_at_0_K_eV": {"Cu": -0.2}, "in_equilibrium_with": ["the phases into which the crystal would decompose, in its place", "solid GeSe₂ from the Materials Project", "solid Cu₅Ge₂Se₇ (structure by analogy)"]}}, "ground_state": {"method": "r²SCAN", "program": "our DFT code", "energy_above_hull_meV_per_atom": 12, "magnetic_order": "none"}, "notes_on_the_results": {"notes": ["Charges from +1 to −1 were calculated, in a supercell of 48 atoms whose images lie 10.4 Å apart. There, at one mean-value k-point, away from Γ, VASP relaxed seven defect structures with PBEsol, and then, with r²SCAN, the best at each charge that the defect held. A relaxation stops, often at its first step in the second functional, once it is predicted to gain under 4 meV more in the first or 8 meV in the second, and that gain is counted. One that runs out of steps may have up to 50 meV left. The size correction (after Kumagai and Oba) uses a static permittivity of 14.4 to 19.3 by axis, from our DFT code's perturbation theory with r²SCAN. That functional gives this crystal a direct gap of only 0.12 eV, so the permittivity is a rough one, from a coarse k-mesh that avoids the points of high symmetry. Of two sites it is on the one that is lowest at a charge of −1, by 0.00 eV in PBEsol. Its other charges were started only there, and on another site its levels may differ.", "The level (0/−1) isn't settled: at a charge of 0, no state was found that holds its hole, but with a calculated band mass of 20 free-electron masses that would be bound too tightly for a hydrogen-like model. It isn't known whether the defect can turn positive.", "At a charge of −1, its 4 nearest Se (at first 2.40 Å away) move about 0.1 Å inwards.", "These energies put the crystal 12 meV per atom above its competing phases of other formulas, which is within the functional's error, so it is taken as level with them, which narrows the chemical potentials' range or fixes them.", "These further numbers aren't settled. With a calculated band mass of 20 free-electron masses, a hydrogen-like model would bind the hole at a charge of 0 by roughly 1 eV, though it doesn't hold for so tight an orbit.", "These numbers aren't settled, and are only for information. With the Fermi level at the valence-band top, the formation energy came out at 0.38 eV or less at a charge of 0. A bound isn't a run's energy, but that of the next charge with a weakly bound carrier added."]}, "run_times": {"this_property": ["Our DFT code, r²SCAN single point (12 atoms, 36 k-points): 11 s on 4 vCPUs (Intel Xeon 6975P-C).", "Our DFT code, HSE06 single point with band energies, 2 runs (12 atoms, 4×4×4 k-mesh): 3.0 min (bands at 4 k-points) and 3.8 min (bands at 5 k-points) on 16 vCPUs (AMD EPYC).", "Our DFT code, HSE06 single point (12 atoms, 4×4×4 k-mesh): 2.2 min on 16 vCPUs (AMD EPYC).", "Our DFT code, r²SCAN single point with band energies (12 atoms, 80 k-points, bands at 4 k-points): 23 s on 4 vCPUs (AMD EPYC).", "Our DFT code, r²SCAN DFPT permittivity and Born charges with their ground state (12 atoms, 36 k-points): 4.6 min on 16 vCPUs (AMD EPYC).", "Our DFT code, r²SCAN DFPT Γ-point phonons with their ground state (12 atoms, 36 k-points): 34 min on 16 vCPUs (AMD EPYC).", "pydefect, finite-size charge corrections, 6 runs: 2 to 3 s each on 4 vCPUs (AMD EPYC), summing to 15 s.", "Its runs, timed or not, include those on the perfect crystal, and any on an element, but not those behind its hull of competing phases."]}}